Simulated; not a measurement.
{"formula": "NaTmGe2O6", "space_group": "C2/c", "property": "refractive index and optical absorption", "method": {"name": "r²SCAN by independent particles, moved to HSE06's gap, without excitons, local fields, phonons or spin–orbit coupling", "program": "our DFT code", "known_error": "We have no test with 4f electrons held in the core, and in our tests on 54 other crystals with direct gaps over 1.2 eV, it missed the refractive index measured below the gap by 3% on average."}, "notes": ["The 4f electrons of Tm are held in the core, so every transition from or to them is missing, and the real crystal can absorb light below these onsets.", "The remaining notes are on the crystal's structure and ground state.", "Tm is calculated as trivalent, with its 4f electrons held in the core, so their moment and levels are left out. Its PAW file is pslibrary's, regenerated with an added f projector that was set by agreement with VASP.", "Tm's empty 4f level may really lie below the conduction band, and narrow the gap.", "The gap in r²SCAN is usually too narrow, unless a real 4f level lies inside it."], "values": {"refractive_index_at_long_wavelengths": 1.72, "electronic_permittivity": 2.95, "refractive_index_at_589_nm": 1.74, "refractive_index_at_589_nm_by_polarisation": {"at 3° from c": 1.73, "along b": 1.73, "nearly perpendicular to the bc plane": 1.75}, "birefringence_at_long_wavelengths": 0.024, "birefringence_at_589_nm": 0.025, "abbe_number": 52, "onset_of_direct_absorption_at_1_per_μm_eV": 5.68, "onset_above_band_gap_eV": 0.25, "onset_of_direct_absorption_at_10_per_μm_eV": 6.37, "direct_absorption_at_589_nm_per_μm": 0, "efficiency_of_an_ideal_solar_cell_0.5_μm_thick_by_direct_absorption_percent": 0.0}, "structure": {"cell": {"a": 10.405, "b": 9.449, "c": 5.651, "beta": 107.34}, "sites": [["Na", "4e", 0, 0.1927, 0.25], ["Tm", "4e", 0, 0.6048, 0.25], ["Ge", "8f", 0.2091, 0.0885, 0.7457], ["O", "8f", 0.1155, 0.4199, 0.1469], ["O", "8f", 0.1395, 0.2529, 0.6694], ["O", "8f", 0.1415, 0.0145, 0.9727]], "relaxed_in": "r²SCAN", "starting_structure": "a calculated one from the Alexandria database"}, "ground_state": {"method": "r²SCAN", "program": "our DFT code", "energy_above_hull_meV_per_atom": 4, "magnetic_order_without_4f_moments": "none"}, "notes_on_the_results": {"notes": ["Every transition is moved up by 1.14 eV, which makes the least direct gap 5.46 eV, as in HSE06. The band gap in HSE06 is 5.43 eV, and without phonons nothing is absorbed between the two.", "The transition across r²SCAN's least direct gap, at Γ, is weak: its Kane energy 2|p|²/m is 0.90 eV, as a mean over polarisations. The first transition at that point whose mean Kane energy is 1 eV or more lies 0.32 eV higher.", "Some polarisation reaches 1 per μm at 5.48 eV, and at 5.80 eV all of them do, a spread of 0.32 eV. The first polarisation lies at 20° from c and the last along b, 90° apart.", "Up to 12 eV, the mean ε₂, smoothed by 0.1 eV, has peaks of 3.2 at 9.1 eV and 3.4 at 11.8 eV.", "The onsets share the error of HSE06's gap. In our tests on crystals other than halides to which it gave 4 to 6 eV, HSE06 missed 14 measured band gaps by 0.4 eV on average, nearly always too narrow, and 28 edges of absorption by as much, either way."]}, "run_times": {"this_property": ["Our DFT code, HSE06 single point with band energies (20 atoms, 24 k-points, bands at 3 k-points): 71 s on 16 vCPUs (Intel Xeon).", "Our DFT code, r²SCAN single point with independent-particle optics (20 atoms, 60 k-points, 30-point k-mesh for the optics, 153 bands, k·p interpolation between the k-points): 98 s on 4 vCPUs (Intel Xeon).", "Our DFT code, r²SCAN single point with independent-particle optics (20 atoms, 60 k-points, 1 k-point for the optics, 45 empty bands): 39 s on 4 vCPUs (Intel Xeon).", "Together these used 28 vCPU-minutes."]}}